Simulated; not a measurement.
{"formula": "InMo3Se3", "space_group": "P6_3/m", "property": "optical response and colour of a metal", "method": {"name": "r²SCAN+rVV10", "program": "dft", "known_error": "In our tests on 21 metals, its reflectance near 633 nm missed the measured one by 4 percentage points in the median, but by 19 to 28 in copper, TiN and AuAl₂, and in an earlier test by 38 in VN."}, "notes": ["The spectrum is that of independent particles, without local fields or spin–orbit coupling. The free electrons' damping isn't calculated, but taken as 0.1 eV. The transitions between bands are smeared by 0.1 eV, and their lifetimes, which would smooth peaks and dips, are left out.", "A reflectance is a flat surface's at normal incidence, and the colour is that of its mirror reflection in daylight. They and ε are means over polarisations. The film is free-standing and has that mean ε, and the sunlight is AM1.5G. The sphere is far smaller than the wavelength, and a value for a range is a mean over photon energy.", "The lowest plasmon is taken as the first energy at which ε₁ rises through zero with an ε₂ under 2, or under 5 if that zero is sharp. The strongest peak of energy loss can lie far higher."], "caution": "Some of these results are doubtful; see the notes after them.", "structure": {"cell": {"a": 8.889, "c": 4.487}, "sites": [["In", "2c", "1/3", "2/3", 0.25], ["Mo", "6h", 0.1516, -0.0339, 0.25], ["Se", "6h", -0.0701, 0.6292, 0.25]], "relaxed_in": "r²SCAN+rVV10", "starting_structure": "a calculated one from the Materials Project"}, "values": {"unscreened_plasma_energy_of_free_electrons_eV": 1.78, "least_unscreened_plasma_energy_over_polarisations_eV": 0.14, "polarisation_of_plasmon_and_onset": "along c", "lowest_plasmon_eV": 0.7, "interband_onset_eV": 1.71, "width_of_clear_window_above_plasmon_eV": 1.0, "reflectance_percent": {"450 nm": 47, "550 nm": 50, "633 nm": 47, "650 nm": 46}, "permittivity_at_633_nm": {"ε1": 26, "ε2": 9.3}, "interband_ε2": {"0.5 eV": 0.01, "0.75 eV": 0.03, "1 eV": 0.62, "1.25 eV": 0.87, "1.5 eV": 5.8, "2 eV": 11, "3 eV": 17, "5 eV": 15}, "colour_CIELAB": {"L*": 75, "a*": -2, "b*": 2, "C*": 3}, "sunlight_absorbed_by_an_opaque_piece_percent": 57, "daylight_through_a_10_nm_film_percent": 19, "width_of_hyperbolic_range_eV": 0.34, "absorption_of_a_small_sphere_in_water_um2_per_um3": {"400 to 700 nm": 6.4, "700 to 1350 nm": 0.88}, "mean_interband_ε2_from_800_to_2500_nm": 1.2}, "ground_state": {"method": "r²SCAN+rVV10", "program": "dft", "energy_above_hull_meV_per_atom": 6, "magnetic_order": "none"}, "notes_on_the_results": {"notes": ["The free electrons' plasma energy is 1.78 eV (0.1 across c and 3.1 along c). The plasmon is given for light polarised along c, where the crystal conducts best. With the transitions between bands, the lowest plasmon lies at 0.70 eV, where that polarisation's ε₁ rises through zero and ε₂, with the free electrons' part, is 2.7. With such a loss a zero counts only if its width is under a fifth of its energy, and this one's width is 0.09 eV, which depends on the assumed damping. By axis, the lowest plasmons are: none under 8 eV across c and 0.70 eV along c.", "Up to 8 eV, the mean ε₂ of the transitions between bands has local peaks of 25 at 2.4 eV and 17 at 3.7 eV. For light polarised along c, the ε₂ of the transitions between bands first reaches 1 at 1.71 eV. It stays under 1 from the plasmon up to 1.71 eV, which is a clear window of 1.00 eV.", "At 633 nm, depending on the polarisation, it reflects 45% across c and 50% along c, a contrast of 5 points.", "Between 0.5 and 5 eV, a small sphere of it in water absorbs with its most prominent peak at 0.65 eV, where its cross-section for each volume is 6.9 μm² per μm³ and ε is −3.2 + 3.4i for the polarisation that absorbs most. By 5 eV that cross-section has risen further, to 37. The sphere's plasmon needs ε₁ near −3.5 and a small ε₂.", "From 0.3 eV, the lowest energy that is looked at, to 0.64 eV the crystal is hyperbolic: ε₁ is negative for one polarisation and positive for another, and in both larger in size than ε₂. The loss matters least at 0.41 eV, where ε is 16 + 0.05i across c and −35 + 13i along c. Its upper end is set by the negative ε₁, and just beyond it ε is −3.2 + 3.4i along c.", "Its free electrons move almost only along one direction. Such a metal often opens a gap by a Peierls distortion, which needs a larger cell or less symmetry than the relaxation allows.", "The remaining notes are on the crystal's structure and ground state.", "The crystal's relaxation moved far from the starting structure.", "The ground state's bands, in r²SCAN+rVV10, touch or overlap only slightly, and that functional can close a real gap."]}, "run_times": {"this_property": ["r²SCAN+rVV10 single point with independent-particle optics (14 atoms, 128 k-points, 117 empty bands): 47 min on 16 vCPUs (AMD EPYC)."]}}